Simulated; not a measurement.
{"series": "Exchange of hydroxide, oxide or water for C₆H₈O₇, to give M(VI) with 1 × citrate, at a net charge of 0", "what_changes": "the element M", "about": "These values are gathered from the members' own records, and the series may have further members that aren't given here. A pair of members is compared in the methods that have both. The methods disagree on it if two put it in opposite orders, each by more than any stated margin, and it's otherwise too close to tell if one is within that margin. Signs are counted likewise. A percentage is null where the mean size is within the margin. Agreement between methods doesn't show that they're right.", "quantities": [{"quantity": "log₁₀ K of exchange, with 12 outer waters", "methods_and_checks": ["Single points in def2-TZVPD and SMD water, with any CCSD(T) in a local approximation (DLPNO) and near its basis limit, on B3LYP-D4's structures and vibrations of the lowest forms that a learned potential proposed, at 25 °C. Any CCSD(T) has ωB97M-V's outer waters. All methods share their arrangements, which scatter by about 6 kJ/mol a solute, so small differences between members may be chance. We found too few measured constants of this sort to check it. As a rough guide, this is the check of our binding constants. Against 553 binding constants that were measured, or follow from measured constants, ωB97M-V's values with 12 outer waters were 2.5 powers of ten off on average (50% of their mean size), with a mean error of +1.8."], "members": [{"member": "Cr", "note": "[CrO₂(OH)₂] + C₆H₈O₇ ⇌ [CrO₂(C₆H₇O₇)(OH)] + H₂O. Its record lists a doubt.", "ωB97M-V": -3.1, "PBE0-D3(BJ)": -3.0, "r²SCAN-D4": -3.2}, {"member": "Mo", "note": "[MoO₂(OH)₂(H₂O)] + C₆H₈O₇ ⇌ [MoO₂(C₆H₇O₇)(OH)] + 2 H₂O.", "ωB97M-V": 7.7, "PBE0-D3(BJ)": 7.6, "r²SCAN-D4": 8.3}, {"member": "Ru", "note": "[RuO(OH)₄] + C₆H₈O₇ ⇌ [RuO₂(C₆H₆O₇)(H₂O)] + 2 H₂O. Its record lists a doubt.", "ωB97M-V": 6.4, "PBE0-D3(BJ)": 8.7, "r²SCAN-D4": 6.2}, {"member": "W", "note": "[WO₂(OH)₂(H₂O)₂] + C₆H₈O₇ ⇌ [WO(C₆H₆O₇)(OH)₂] + 3 H₂O.", "ωB97M-V": 4.4, "PBE0-D3(BJ)": 6.7, "r²SCAN-D4": 4.8}], "agreement": {"margin": 0.5, "all methods": {"on_each_member's_sign": {"agree": 4, "disagree": 0}, "on_each_pair's_order": {"agree": 5, "disagree": 1}}, "PBE0-D3(BJ) against ωB97M-V": {"on_each_member's_sign": {"agree": 4, "disagree": 0}, "on_each_pair's_order": {"agree": 5, "disagree": 1}, "mean_difference": 1.15, "mean_absolute_difference_as_percent_of_the_mean_size": 22.2, "mean_absolute_difference_in_changes_between_members_as_percent_of_their_mean_size": 27.3}, "r²SCAN-D4 against ωB97M-V": {"on_each_member's_sign": {"agree": 4, "disagree": 0}, "on_each_pair's_order": {"agree": 6, "disagree": 0}, "mean_difference": 0.175, "mean_absolute_difference_as_percent_of_the_mean_size": 6.0, "mean_absolute_difference_in_changes_between_members_as_percent_of_their_mean_size": 8.4}}}, {"quantity": "log₁₀ K of exchange, with no outer waters", "methods_and_checks": ["Single points in def2-TZVPD and SMD water, with any CCSD(T) in a local approximation (DLPNO) and near its basis limit, on B3LYP-D4's structures and vibrations of the lowest forms that a learned potential proposed, at 25 °C. Each species' form was chosen by ωB97M-V, allowing for outer waters, and so needn't be its lowest without them, or in another method. We found too few measured constants of this sort to check it. As a rough guide, this is the check of our binding constants. Against 553 binding constants that were measured, or follow from measured constants, ωB97M-V's values with no outer waters were 9.3 powers of ten off on average (185% of their mean size), with a mean error of +9.3."], "members": [{"member": "Cr", "note": "[CrO₂(OH)₂] + C₆H₈O₇ ⇌ [CrO₂(C₆H₇O₇)(OH)] + H₂O. Its record lists a doubt.", "ωB97M-V": -3.5, "PBE0-D3(BJ)": -2.7, "r²SCAN-D4": -2.2, "LC-ωPBE-D3(BJ)": -2.5}, {"member": "Mo", "note": "[MoO₂(OH)₂(H₂O)] + C₆H₈O₇ ⇌ [MoO₂(C₆H₇O₇)(OH)] + 2 H₂O.", "ωB97M-V": 4.4, "PBE0-D3(BJ)": 4.4, "r²SCAN-D4": 4.7, "LC-ωPBE-D3(BJ)": 5.5}, {"member": "Ru", "note": "[RuO(OH)₄] + C₆H₈O₇ ⇌ [RuO₂(C₆H₆O₇)(H₂O)] + 2 H₂O. Its record lists a doubt.", "ωB97M-V": 1.4, "PBE0-D3(BJ)": 2.6, "r²SCAN-D4": 1.3, "LC-ωPBE-D3(BJ)": 4.3}, {"member": "W", "note": "[WO₂(OH)₂(H₂O)₂] + C₆H₈O₇ ⇌ [WO(C₆H₆O₇)(OH)₂] + 3 H₂O.", "ωB97M-V": 7.7, "PBE0-D3(BJ)": 8.8, "r²SCAN-D4": 8.1, "LC-ωPBE-D3(BJ)": 9.7}], "agreement": {"margin": 0.5, "all methods": {"on_each_member's_sign": {"agree": 4, "disagree": 0}, "on_each_pair's_order": {"agree": 6, "disagree": 0}}, "PBE0-D3(BJ) against ωB97M-V": {"on_each_member's_sign": {"agree": 4, "disagree": 0}, "on_each_pair's_order": {"agree": 6, "disagree": 0}, "mean_difference": 0.775, "mean_absolute_difference_as_percent_of_the_mean_size": 18.2, "mean_absolute_difference_in_changes_between_members_as_percent_of_their_mean_size": 10.7}, "r²SCAN-D4 against ωB97M-V": {"on_each_member's_sign": {"agree": 4, "disagree": 0}, "on_each_pair's_order": {"agree": 6, "disagree": 0}, "mean_difference": 0.475, "mean_absolute_difference_as_percent_of_the_mean_size": 12.4, "mean_absolute_difference_in_changes_between_members_as_percent_of_their_mean_size": 11.7}, "LC-ωPBE-D3(BJ) against ωB97M-V": {"on_each_member's_sign": {"agree": 4, "disagree": 0}, "on_each_pair's_order": {"agree": 6, "disagree": 0}, "mean_difference": 1.75, "mean_absolute_difference_as_percent_of_the_mean_size": 41.2, "mean_absolute_difference_in_changes_between_members_as_percent_of_their_mean_size": 18.0}}}, {"quantity": "the product's shortest bond from the centre to that ligand, in Å", "methods_and_checks": ["B3LYP-D4 in C-PCM water, with no outer waters. Each species' form was chosen by ωB97M-V, allowing for outer waters, and so needn't be its lowest without them, or in another method."], "members": [{"member": "Cr", "note": "In [CrO₂(C₆H₇O₇)(OH)].", "B3LYP-D4": 1.737}, {"member": "Mo", "note": "In [MoO₂(C₆H₇O₇)(OH)].", "B3LYP-D4": 1.944}, {"member": "Ru", "note": "In [RuO₂(C₆H₆O₇)(H₂O)].", "B3LYP-D4": 1.866}, {"member": "W", "note": "In [WO(C₆H₆O₇)(OH)₂].", "B3LYP-D4": 1.926}]}]}